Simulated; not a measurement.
{"formula": "Ag2ZnSnS4", "space_group": "I-42m", "property": "piezoelectric response", "method": {"name": "r²SCAN, from the Berry phases and stresses of strained cells, the Born charges and the vibrations at Γ, at 0 K", "program": "dft", "known_error": "In our tests of r²SCAN on three crystals like wurtzite, d₃₃ was 2 to 20% from the measured one, and a soft crystal's coefficients, or those whose electrons' and atoms' parts largely cancel, can be much further off."}, "notes": ["The coefficients are the independent ones of one domain, in Voigt's notation, with x along a and y in the plane of a and b. e is for a held strain, and d for a free crystal.", "The values leave out spin–orbit coupling.", "The remaining notes are on the crystal's structure and ground state.", "A real form can lie above another if it is made at high pressure or temperature. DFT can also misrank two forms, as r²SCAN puts rutile above anatase, and hcp Co above bcc.", "r²SCAN puts Cu's and Ag's filled d levels too high, so such a compound's gap is typically 0.6 to 1.1 eV too narrow, and can close."], "caution": "Some of these results are doubtful; see the notes after them.", "values": {"largest_longitudinal_e_C_per_m2": 0.27, "largest_longitudinal_d_pC_per_N": 5.5, "largest_shear_d_pC_per_N": 11.1, "size_of_hydrostatic_d_pC_per_N": 0.0, "largest_longitudinal_g_mV_m_per_N": 62.0, "largest_thickness_coupling_k2_percent": 0.9, "largest_shear_thickness_coupling_k2_percent": 3.0, "largest_clamped_film_e31f_C_per_m2": 0.3, "largest_harvesting_figure_GPa": 1.0, "e_C_per_m2": {"e14": 0.25, "e36": 0.2}, "d_pC_per_N": {"d14": 11.1, "d36": 6.3}, "elastic_constants_GPa": {"C11": 72.3, "C12": 55.7, "C13": 54.6, "C33": 87.2, "C44": 22.7, "C66": 31.2}}, "structure": {"cell": {"a": 5.48, "c": 12.211}, "sites": [["Ag", "4d", 0, 0.5, 0.25], ["Zn", "2a", 0, 0, 0], ["Sn", "2b", 0, 0, 0.5], ["S", "8i", 0.2443, 0.2443, 0.1145]], "relaxed_in": "r²SCAN", "starting_structure": "a calculated one from the Materials Project"}, "ground_state": {"method": "r²SCAN", "program": "dft", "energy_above_hull_meV_per_atom": 20, "magnetic_order": "none"}, "notes_on_the_results": {"notes": ["The longitudinal e is largest in size along (x, y, z) = (0.58, 0.58, 0.58), at +0.27 C/m². Of that, −0.68 comes from the electrons with the atoms held, and +0.95 from the atoms' shifts.", "A plate's most nearly longitudinal thickness vibration has a coupling k² of up to 0.9%, with the plate's normal along (x, y, z) = (0.57, 0.57, 0.59). Along it, the static permittivity with the cell held is 9.8, and the stiffness against stretching is 96 GPa. A shear thickness vibration's k² is up to 3.0%, with the normal along the lattice's [110].", "In a film that its substrate holds in the plane, the transverse coefficient e₃₁,f, which is the charge on its faces for a stretch in the plane, is up to 0.30 C/m² in size, with the film's normal along (x, y, z) = (0.59, 0.59, 0.55). The harvesting figure e₃₁,f²/ε is up to 1.0 GPa, with the normal along (x, y, z) = (0.59, 0.59, 0.56), where the film's relative permittivity is 9.9.", "In size, the largest longitudinal d is 5.5 pC/N, along (x, y, z) = (0.58, 0.58, 0.58). The largest voltage coefficient g of a plate with electrodes on its faces, which is d over the free crystal's permittivity, both along its normal, is 62.0 mV m/N, along (x, y, z) = (0.57, 0.57, 0.60). The largest shear coefficient of any cut is 11.1 pC/N in size, with the field along a, and the shear in the plane normal to the field. The crystal isn't polar, so an equal pressure on all sides gives no polarisation.", "The electrons' and the atoms' parts largely cancel, so e and the figures that follow from it are rough.", "The remaining notes are on the crystal's structure and ground state.", "The crystal lies 20 meV per atom above another structure of this formula, one from Alexandria in space group I-4."]}, "run_times": {"this_property": ["r²SCAN DFPT Γ-point phonons, permittivity and Born charges with their ground state (8 atoms, 200 k-points, 960-point k-mesh for the field's response in a reduced basis): 5.9 min on 16 vCPUs (AMD EPYC).", "r²SCAN single point with Berry-phase polarisation, 3 runs (8 atoms, 9×9×9 k-mesh): 83 s to 2.0 min each on 4 vCPUs (Intel Xeon), summing to 5.4 min.", "r²SCAN single point with Berry-phase polarisation, 2 runs (8 atoms, 9×9×9 k-mesh): 32 to 33 s each on 16 vCPUs (AMD EPYC).", "Together these used 2.2 vCPU-hours."]}}